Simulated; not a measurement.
{"formula": "Rb3Na2ZnF9", "space_group": "P-3m1", "property": "magnetic ordering temperature, exchange couplings and magnons", "method": {"name": "r²SCAN linear response, with a classical Monte Carlo", "program": "The DFT code and UppASD 6.0.2"}, "notes": ["These values belong to the calculated collinear order, which may well not be the real one, and another order would have others.", "The spins are turned slightly, with all the electrons free to relax, and the energy is mapped on E = −Σ J e·e over pairs of unit vectors, so a positive J favours parallel spins.", "The Curie–Weiss temperature is much rougher than an ordering temperature, and can have the wrong sign where couplings compete.", "A coupling's neighbours are the number of such pairs that an atom of its first site has, on average.", "An element's sites are numbered as they come in the structure.", "The remaining notes are on the crystal's structure and ground state.", "Without a U, r²SCAN can turn an insulating oxide or halide with moments into a metal.", "r²SCAN can give a metal moments that are too large, or that the real one lacks, and can choose the wrong order."], "caution": "Some of these results are doubtful; see the notes after them.", "structure": {"cell": {"a": 5.954, "c": 7.513}, "sites": [["Rb", "1a", 0, 0, 0], ["Rb", "2d", "1/3", "2/3", 0.3195], ["Na", "2d", "1/3", "2/3", 0.8161], ["Zn", "1b", 0, 0, 0.5], ["F", "3e", 0.5, 0, 0], ["F", "6i", 0.1527, 0.8473, 0.6465]], "relaxed_in": "r²SCAN", "starting_structure": "a calculated one from the Alexandria database"}, "values": {"curie_temperature_K": 96, "mean_field_temperature_K": 189, "curie_weiss_temperature_K": 82, "model_keeps_the_order": true, "magnon_bandwidth_meV": 673, "spin_wave_stiffness_meV_Å2": 286, "exchange_stiffness_pJ_per_m": 0.99, "mean_spins_with_what_they_induce_μB": {"Zn": 1.24, "F1": 0.26}, "chief_couplings": [{"pair": "F1–F1", "distance_Å": 2.98, "neighbours": 4, "J_meV": 12.0}, {"pair": "F1–F1", "distance_Å": 5.16, "neighbours": 4, "J_meV": -2.1}, {"pair": "F1–F1", "distance_Å": 5.95, "neighbours": 4, "J_meV": 2.1}, {"pair": "F1–F1", "distance_Å": 5.95, "neighbours": 2, "J_meV": 0.5}, {"pair": "Zn–F1", "distance_Å": 4.79, "neighbours": 12, "J_meV": 0.7}, {"pair": "Zn–F1", "distance_Å": 6.38, "neighbours": 6, "J_meV": -0.25}, {"pair": "Zn–F1", "distance_Å": 6.38, "neighbours": 6, "J_meV": -0.14}, {"pair": "Zn–Zn", "distance_Å": 5.95, "neighbours": 6, "J_meV": 2.5}]}, "ground_state": {"method": "r²SCAN", "program": "dft", "energy_above_hull_meV_per_atom": 34, "magnetic_order": "ferromagnetic"}, "notes_on_the_results": {"notes": ["No d or f shell in it has a moment of over 0.25 μB, so the model takes the atoms with the largest moments for its spins. Such moments needn't act as rigid spins, so its temperatures may be far off.", "An oxide or a halide without a gap is often a false metal, whose couplings can be far from the real crystal's.", "In this calculation it is a metal. The moment on F2 (0.15 μB) counts as induced, and not as a spin. Induced moments are by Hirshfeld's partitioning.", "All of one atom's couplings add up to: Zn +21.0, F1 +50.4 meV. The model fades them out between 12 and 24 Å, and each sum is of the faded ones, though the chief couplings are given whole.", "In the model this order is stable against every small turn, so no spiral, canting or other order lies lower.", "Near its ordering temperature its more weakly coupled spins have lost most of their order, which loosens the ties among the rest. So that temperature is from a second Monte Carlo, on a larger sample that is shaped for the stiffness left there. It is only an estimate, and may be the temperature at which the order spreads across one of that sample's layers. Pairs with the small moments of F1 carry 94% of the couplings. Such moments change their size as they turn, which the model leaves out, so the temperatures are rough.", "The magnons are from linear spin-wave theory without anisotropy. Their stiffness is the geometric mean of three principal values that run from 91 to 510 meV Å². The higher magnons would be broadened by the electrons' spin flips.", "The response is on a k-mesh of 525 points, with a smearing of 0.1 eV.", "A metal's distant couplings converge slowly. In our test on 142 metals of up to 16 atoms, by the force theorem, a k-mesh 1.5 times as fine, with the couplings faded out by 36 Å, changed the mean-field temperature by a median 1%. It changed those stiffnesses and magnon speeds that we would give as values by a median 3%, and one in ten by over 14%, and it reversed the order's stability against small turns in 9 of the metals.", "The remaining notes are on the crystal's structure and ground state.", "The Zn ions lie on a symmetry axis and, by a rough count from the net moment, may have their d level partly filled. Uniform strains that split it led to no clearly lower state, but no run started from a Jahn–Teller distortion that alternates from ion to ion. So r²SCAN could have missed a gap that needs such a distortion, or an order of the orbitals or charges.", "The ground state's Fermi level lies about 0.2 eV below a gap of about 7.1 eV, with 2 holes between them for every 15 atoms."]}, "run_times": {"this_property": ["r²SCAN single point (15 atoms, 100 k-points, spin-polarised, light settings): 12 s on 4 vCPUs (Intel Xeon).", "r²SCAN single point with exchange couplings (15 atoms, 525 k-points, spin-polarised): 6.0 min on 8 vCPUs (Intel Xeon).", "UppASD, classical Heisenberg Monte Carlo temperature scan with the model's ground state and spin waves (4 spins and 2,076 couplings per cell, supercells of some thousands of spins): 4.1 min on 2 vCPUs (AMD EPYC).", "UppASD, classical Heisenberg Monte Carlo temperature scan on a larger sample (a supercell of some tens of thousands of spins): 14 min on 4 vCPUs (AMD EPYC).", "Together these used 1.9 vCPU-hours."]}}